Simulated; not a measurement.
{"series": "Knocking atoms off bare Si(100), with buckled dimers (p(2×2)), then modified (added Cl: 10 in the cell, or 8.5 per nm²), along the normal", "what_changes": "the kicked atoms", "about": "These values are gathered from the members' own records, and the series may have further members that aren't given here. A pair of members is compared in the methods that have both. The methods disagree on it if two put it in opposite orders, each by more than any stated margin, and it's otherwise too close to tell if one is within that margin. Signs are counted likewise. A percentage is null where the mean size is within the margin. Agreement between methods doesn't show that they're right.", "quantities": [{"quantity": "the least kick that takes it off, in eV", "methods_and_checks": ["Molecular dynamics in r²SCAN in VASP, on few k-points, with each threshold found to within 3%. Where surfaces are compared, each has one site, chosen for its few bonds to the host, and beside a foreign atom if any is. It needn't be the easiest site. A group's atoms all get the same velocity, and the threshold for a recoil of just one of them could be quite different. A sample was searched again in other functionals. Three thresholds in r²SCAN were checked against electron-beam damage. A threshold's largest part is the energy to free an atom, which was checked by 24 elements' cohesive energies, without zero-point or spin–orbit terms. In r²SCAN those are a mean of 0.36 eV (6%) off, and the differences between elements 0.51 eV (25%), of which 94% have the right sign. The three thresholds meet the marks that were set beforehand, but those differences miss theirs, of 20%, so a comparison between elemental solids is rough."], "members": [{"member": "Cl from atom 76, with 1 bond to Si", "note": "Cl₃Si leaves. Its own record lists doubts.", "r²SCAN": 4.3}, {"member": "Si from atom 68, with 4 bonds to Cl and Si", "note": "SiCl₃ leaves. Its own record lists doubts.", "r²SCAN": 5.33}, {"member": "SiCl₂ from atom 65, with 2 bonds to Si", "r²SCAN": 6.06}, {"member": "SiCl₃ from atom 68, with 1 bond to Si", "note": "Its own record lists doubts.", "r²SCAN": 3.29}]}, {"quantity": "the frozen removal energy, in eV", "methods_and_checks": ["In VASP, on few k-points. The energy to take the kicked atoms far away with every atom frozen, theirs and the slab's, as single points on the r²SCAN structure. The slab and the free atoms are each neutral, and each the lowest that a few starting spins led to. The other methods start from r²SCAN's electronic states, and only rVV10 has long-range dispersion. Nothing relaxes, so it's more than a desorption energy. It can't be measured."], "members": [{"member": "Cl from atom 76, with 1 bond to Si", "note": "Its own record lists doubts.", "r²SCAN": 4.36, "r²SCAN+rVV10": 4.46, "PBEsol": 4.62, "RPBE": 4.03, "HSE06": 4.35}, {"member": "Si from atom 68, with 4 bonds to Cl and Si", "note": "Its own record lists doubts.", "r²SCAN": 12.57, "r²SCAN+rVV10": 12.7, "PBEsol": 12.65, "RPBE": 11.45, "HSE06": 12.86}, {"member": "SiCl₂ from atom 65, with 2 bonds to Si", "r²SCAN": 3.75, "r²SCAN+rVV10": 4.2, "PBEsol": 3.58, "RPBE": 2.54, "HSE06": 3.56}, {"member": "SiCl₃ from atom 68, with 1 bond to Si", "note": "Its own record lists doubts.", "r²SCAN": 2.62, "r²SCAN+rVV10": 3.01, "PBEsol": 2.72, "RPBE": 1.91, "HSE06": 2.52}], "agreement": {"margin": 0.1, "all methods": {"on_each_member's_sign": {"agree": 4, "disagree": 0}, "on_each_pair's_order": {"agree": 6, "disagree": 0}}, "r²SCAN+rVV10 against r²SCAN": {"on_each_member's_sign": {"agree": 4, "disagree": 0}, "on_each_pair's_order": {"agree": 6, "disagree": 0}, "mean_difference": 0.267, "mean_absolute_difference_as_percent_of_the_mean_size": 4.6, "mean_absolute_difference_in_changes_between_members_as_percent_of_their_mean_size": 4.3}, "PBEsol against r²SCAN": {"on_each_member's_sign": {"agree": 4, "disagree": 0}, "on_each_pair's_order": {"agree": 6, "disagree": 0}, "mean_difference": 0.0675, "mean_absolute_difference_as_percent_of_the_mean_size": 2.6, "mean_absolute_difference_in_changes_between_members_as_percent_of_their_mean_size": 4.3}, "RPBE against r²SCAN": {"on_each_member's_sign": {"agree": 4, "disagree": 0}, "on_each_pair's_order": {"agree": 6, "disagree": 0}, "mean_difference": -0.843, "mean_absolute_difference_as_percent_of_the_mean_size": 14.5, "mean_absolute_difference_in_changes_between_members_as_percent_of_their_mean_size": 10.0}, "HSE06 against r²SCAN": {"on_each_member's_sign": {"agree": 4, "disagree": 0}, "on_each_pair's_order": {"agree": 6, "disagree": 0}, "mean_difference": -0.0025, "mean_absolute_difference_as_percent_of_the_mean_size": 2.5, "mean_absolute_difference_in_changes_between_members_as_percent_of_their_mean_size": 5.0}}}]}